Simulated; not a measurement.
{"formula": "MgPdCuAg", "space_group": "F-43m", "property": "plasma frequency and Fermi velocity", "method": {"name": "r²SCAN", "program": "The DFT code and BoltzTraP2 26.3.1", "known_error": "In our tests on 28 metals, its plasma frequencies missed the measured ones by 13% in the median and were mostly too high, most of all in the magnets Fe and FeSn, at 1.7 and 2.6 times the measured."}, "notes": ["BoltzTraP2 interpolated the bands from 120 irreducible k-points. The sums over the Fermi surface are at 300 K, without spin–orbit coupling. The plasma frequency is Drude's, unscreened. All electrons are taken to have one mean free path λ, which isn't calculated. Correlations that make electrons heavier are left out."], "values": {"plasma_frequency_eV": 8.1, "rms_fermi_velocity_1e5_m_per_s": 10.9, "resistivity_times_mean_free_path_1e-16_ohm_m2": 8.27}, "structure": {"cell": {"a": 6.218}, "sites": [["Mg", "4a", 0, 0, 0], ["Pd", "4c", 0.25, 0.25, 0.25], ["Cu", "4b", 0.5, 0.5, 0.5], ["Ag", "4d", 0.75, 0.75, 0.75]], "relaxed_in": "r²SCAN", "starting_structure": "a calculated one from the Alexandria database"}, "ground_state": {"method": "r²SCAN", "program": "dft", "energy_above_hull_meV_per_atom": 107, "magnetic_order": "none"}, "notes_on_the_results": {"notes": ["On their own k-mesh, these sums have 0.32 states per eV and atom at the Fermi level."]}, "run_times": {"this_property": ["r²SCAN single point with band energies, 3 runs (4 atoms, 9×9×9 k-mesh): from 4 s (bands at 56 k-points) to 15 s (bands at 320 k-points) on 4 vCPUs, summing to 29 s.", "BoltzTraP2, band interpolation and Boltzmann transport, 2 runs (4 atoms, 3 bands): 9 s (56 irreducible k-points) and 9 s (120 irreducible k-points) on 4 vCPUs (AMD EPYC).", "Together these used 3.1 vCPU-minutes."]}}